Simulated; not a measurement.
{"formula": "CaAl2O4", "space_group": "Pnma", "property": "infrared spectrum", "method": {"name": "r²SCAN, from the harmonic vibrations at Γ and the Born charges", "program": "dft", "known_error": "In our tests of r²SCAN on 200 measured infrared and Raman lines of 41 crystals, half of the frequencies were within 1.6% and nine in ten within 7%, soft ones worst, but no intensity was compared with a measurement."}, "notes": ["By symmetry, the optical modes are 14Ag + 7B1g + 14B2g + 7B3g, seen in Raman spectra alone; 13B1u + 6B2u + 13B3u, seen in infrared spectra alone; and 7Au, seen in neither.", "The lines are at their harmonic, transverse frequencies. Stability away from Γ wasn't calculated. Only some are described one by one, mostly the strongest. Intensities are areas, averaged over directions and for a mole of the formula as it's written. A relative one has the largest as 100, and is null where symmetry forbids the line. Brackets give the direction of the field that is absorbed. Only the main shares of the kinetic energy are given. A line with no motion named may still stretch bonds.", "The remaining notes are on the crystal's structure and ground state.", "The measured crystal that matches it was made under high pressure, and may be only metastable at normal pressure.", "A real form can lie above another if it is made at high pressure or temperature. DFT can also misrank two forms, as r²SCAN puts rutile above anatase, and hcp Co above bcc.", "The gap in r²SCAN is typically 20 to 30% too narrow, by our tests."], "caution": "The crystal's structure or ground state is in some doubt; see the notes after the results.", "values": {"infrared_active_lines": 32, "strongest_line_cm-1": 446, "its_intensity_km_per_mol": 1102, "total_intensity_km_per_mol": 5509, "highest_polar_longitudinal_frequency_cm-1": 812, "lines": [{"frequency_cm-1": 147, "symmetry": "Au", "relative_intensity": null, "raman_active": false, "kinetic_energy": "Ca 48%, Al 29%, O 24%"}, {"frequency_cm-1": 342, "symmetry": "B3u (∥ a)", "relative_intensity": 65, "raman_active": false, "kinetic_energy": "Ca 52%, O 38%"}, {"frequency_cm-1": 442, "symmetry": "B1u (∥ c)", "relative_intensity": 30, "raman_active": false, "kinetic_energy": "O 53%, Al 43%", "motion": "stretches Al–O"}, {"frequency_cm-1": 446, "symmetry": "B2u (∥ b)", "relative_intensity": 100, "raman_active": false, "kinetic_energy": "O 77%, Al 19%", "motion": "stretches Al–O"}, {"frequency_cm-1": 465, "symmetry": "B3u (∥ a)", "relative_intensity": 27, "raman_active": false, "kinetic_energy": "O 51%, Al 45%", "motion": "stretches Al–O"}, {"frequency_cm-1": 492, "symmetry": "B2u (∥ b)", "relative_intensity": 36, "raman_active": false, "kinetic_energy": "O 72%, Al 28%", "motion": "stretches Al–O"}, {"frequency_cm-1": 500, "symmetry": "B1u (∥ c)", "relative_intensity": 45, "raman_active": false, "kinetic_energy": "O 63%, Al 34%"}, {"frequency_cm-1": 510, "symmetry": "B1u (∥ c)", "relative_intensity": 43, "raman_active": false, "kinetic_energy": "O 80%, Al 19%", "motion": "stretches Al–O"}, {"frequency_cm-1": 514, "symmetry": "B3u (∥ a)", "relative_intensity": 38, "raman_active": false, "kinetic_energy": "O 50%, Al 48%", "motion": "stretches Al–O"}, {"frequency_cm-1": 794, "symmetry": "B3u (∥ a)", "relative_intensity": 0, "raman_active": false, "kinetic_energy": "O 57%, Al 42%", "motion": "stretches Al–O"}], "all_absorbing_lines_cm-1": [155, 173, 210, 211, 238, 254, 277, 300, 327, 342, 368, 387, 393, 393, 403, 420, 442, 443, 446, 465, 492, 500, 510, 514, 563, 564, 681, 682, 699, 718, 768, 794], "their_relative_intensities": [0, 0, 0, 1, 2, 0, 0, 24, 9, 65, 0, 2, 3, 8, 3, 25, 30, 19, 100, 27, 36, 45, 43, 38, 7, 8, 2, 0, 1, 0, 1, 0]}, "structure": {"cell": {"a": 8.906, "b": 2.867, "c": 10.312}, "sites": [["Ca", "4c", 0.2421, 0.25, 0.1559], ["Al", "4c", 0.0617, 0.25, 0.3891], ["Al", "4c", 0.0814, 0.25, 0.8973], ["O", "4c", 0.0774, 0.25, 0.5719], ["O", "4c", 0.2967, 0.25, 0.8466], ["O", "4c", 0.3857, 0.25, 0.5196], ["O", "4c", 0.4738, 0.25, 0.2845]], "relaxed_in": "r²SCAN", "starting_structure": "a measured one from the Crystallography Open Database"}, "ground_state": {"method": "r²SCAN", "program": "dft", "energy_above_hull_meV_per_atom": 31, "magnetic_order": "none"}, "notes_on_the_results": {"notes": ["The Born charges, as means over directions and each element's atoms, are 2.38 for Ca, 2.97 for Al and −2.08 for O.", "The remaining notes are on the crystal's structure and ground state.", "The crystal lies 31 meV per atom above another structure of this formula, one from the Materials Project in space group P2_1/m."]}, "run_times": {"this_property": ["r²SCAN DFPT Γ-point phonons, permittivity and Born charges with their ground state (28 atoms, 40 k-points, 160-point k-mesh for the field's response in a reduced basis): 3.5 min on 16 vCPUs (AMD EPYC)."]}}